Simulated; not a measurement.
{"formula": "Ag2SiS3", "space_group": "Cc", "property": "Seebeck coefficient against doping and temperature", "of": {"carriers": "holes"}, "method": {"name": "Boltzmann equation at a constant relaxation time, on r²SCAN's bands with spin–orbit coupling", "program": "The DFT code and BoltzTraP2 26.3.1", "known_error": "In our only tests with gaps over 1 eV in r²SCAN, on three oxides and TiCoSb, whose gaps reach 2.2 eV, it fell short of all 14 measured coefficients, typically by a third."}, "notes": ["BoltzTraP2 interpolated the bands from 321 k-points that symmetry leaves distinct, and misses further points near the edges by about 1 meV.", "Each mass is that of one parabolic band with as many holes and the same conductivity or Seebeck coefficient.", "The values without an axis are for grains of all orientations side by side. In so low a symmetry the axes are the conductivity's principal ones, which are found anew at each doping and temperature.", "While one sign of carrier conducts, the coefficient depends on how the relaxation time changes with energy, and not on its length. The second set of values has scattering in proportion to the density of states, which in doped crystals missed measurements by more, nearly always falling short, and sometimes had the wrong sign.", "Doping only moves the Fermi level in the static crystal's bands, which is crude at 10²¹ per cm³. Phonon drag and polarons are left out, and whether the crystal can be so doped or so heated isn't calculated.", "The remaining notes are on the crystal's structure and ground state.", "r²SCAN puts Cu's and Ag's filled d levels too high, so such a compound's gap is typically 0.6 to 1.1 eV too narrow, and can close."], "caution": "Some of these results are doubtful; see the notes after them.", "structure": {"cell": {"a": 6.601, "b": 12.344, "c": 6.428, "beta": 103.86}, "sites": [["Ag", "4a", 0, 0.0999, 0], ["Ag", "4a", 0.0319, 0.2621, 0.5146], ["Si", "4a", 0.4778, 0.0792, 0.4841], ["S", "4a", 0.1036, 0.4399, 0.3373], ["S", "4a", 0.1292, 0.282, 0.9156], ["S", "4a", 0.1543, 0.0806, 0.4098]], "relaxed_in": "r²SCAN", "starting_structure": "a calculated one from the Open Quantum Materials Database"}, "values": {"net_doping_per_cm3": [1e+18, 1e+19, 1e+20, 1e+21], "seebeck_coefficient_microvolt_per_K": {"300 K": [704, 506, 312, 136], "600 K": [773, 575, 377, 180], "900 K": [802, 604, 405, 206]}, "seebeck_coefficient_with_scattering_by_density_of_states_microvolt_per_K": {"300 K": [600, 403, 215, 90], "600 K": [730, 532, 336, 161], "900 K": [778, 585, 388, 197]}, "seebeck_coefficient_by_axis_microvolt_per_K": {"best conducting": {"300 K": [688, 490, 298, 130], "600 K": [769, 570, 373, 178], "900 K": [800, 602, 403, 205]}, "second": {"300 K": [702, 504, 311, 145], "600 K": [780, 581, 382, 181], "900 K": [803, 604, 406, 205]}, "third": {"300 K": [736, 537, 340, 137], "600 K": [774, 576, 378, 181], "900 K": [804, 606, 407, 208]}}, "conductivity_over_relaxation_time_1e18_per_ohm_m_s": {"300 K": [0.012, 0.12, 1.2, 10], "600 K": [0.0089, 0.089, 0.88, 8.0], "900 K": [0.0072, 0.072, 0.71, 6.6]}, "conductivity_over_relaxation_time_by_axis_1e18_per_ohm_m_s": {"best conducting": {"300 K": [0.017, 0.17, 1.7, 13], "600 K": [0.012, 0.12, 1.2, 10], "900 K": [0.0093, 0.093, 0.92, 8.5]}, "second": {"300 K": [0.01, 0.1, 1.0, 9.1], "600 K": [0.0076, 0.076, 0.75, 7.0], "900 K": [0.0062, 0.062, 0.61, 5.7]}, "third": {"300 K": [0.0091, 0.091, 0.92, 8.5], "600 K": [0.0075, 0.075, 0.74, 6.7], "900 K": [0.006, 0.06, 0.6, 5.6]}}, "fermi_level_below_the_valence_band_top_eV": {"300 K": [-0.14, -0.08, -0.02, 0.06], "600 K": [-0.35, -0.23, -0.11, 0.02], "900 K": [-0.57, -0.4, -0.22, -0.02]}, "conductivity_mass_in_electron_masses": {"300 K": [2.3, 2.3, 2.4, 2.7], "600 K": [3.2, 3.2, 3.2, 3.5], "900 K": [3.9, 3.9, 4.0, 4.3]}, "seebeck_mass_in_electron_masses": {"300 K": [5.1, 5.1, 5.2, 5.3], "600 K": [4.4, 4.4, 4.3, 4.0], "900 K": [3.6, 3.6, 3.6, 3.4]}, "highest_power_factor_over_relaxation_time_1e10_W_per_m_K2_s": {"300 K": 20, "600 K": 26, "900 K": 28}, "doping_at_that_power_factor_per_cm3": {"300 K": 7e+20, "600 K": 9e+20, "900 K": 1e+21}, "seebeck_coefficient_at_that_power_factor_microvolt_per_K": {"300 K": 164, "600 K": 190, "900 K": 206}, "gap_of_these_bands_eV": 1.8}, "ground_state": {"method": "r²SCAN", "program": "dft", "energy_above_hull_meV_per_atom": 14, "magnetic_order": "none"}, "notes_on_the_results": {"notes": ["The bands have a gap of 1.80 eV, against a gap of 1.82 eV without spin–orbit coupling.", "Within 0.3 eV of their top, the valence bands have maxima at a point near k = (0.56, 0.11, −0.15) (2 valleys, in one spin–orbit branch), at a point near k = (0.57, 0.1, −0.13) (2 valleys, in one spin–orbit branch, 0.03 eV lower), at a point near k = (0.01, 0.37, −0.2) (4 valleys, in one spin–orbit branch, 0.04 eV lower), at Γ (one valley, in one spin–orbit branch, 0.08 eV lower) and further off at other points. Here k is in the reciprocal axes of the conventional cell. Valleys with a barrier of under 15 meV between them count as one. Where the coupling parts the spins, a valley that is named for a point may lie beside it.", "The highest power factor is sought among the dopings of 10¹⁷ to 10²¹ per cm³ that give the coefficient the carriers' own sign, and leave the Fermi level within 0.5 eV of the gap. At 900 K it is still rising at one of those limits.", "The remaining notes are on the crystal's structure and ground state.", "Started from a learned potential's guess instead, DFT relaxes the crystal into another form, with space group Cc and 20.89 Å³ per atom, which is 10 meV per atom lower.", "Another structure of this formula, one from the Materials Project in space group P2_1/c, lies 11 meV per atom below the crystal."]}, "run_times": {"this_property": ["r²SCAN+SOC single point with band energies, 3 runs (12 atoms, 36 k-points): from 21 s (bands at 46 k-points) to 76 s (bands at 263 k-points) on 16 vCPUs (AMD EPYC), summing to 2.0 min.", "BoltzTraP2, band interpolation and Boltzmann transport (12 atoms, 16 bands, 321 irreducible k-points): 7 s on 4 vCPUs (AMD EPYC).", "BoltzTraP2, band interpolation and search for valleys (12 atoms, 16 bands, 321 irreducible k-points): 3 s on 4 vCPUs (AMD EPYC).", "Together these used 33 vCPU-minutes."]}}